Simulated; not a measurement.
{"formula": "La2Ir3CuP4", "space_group": "P-4m2", "property": "relaxed structure and formation energy", "method": {"name": "r²SCAN", "program": "dft", "known_error": "On compounds other than oxides and halides in our tests, it missed measured formation enthalpies by 0.06 eV per atom and volumes by 1.6% on average. Its competing phases and elements may have used any of our builds. Put on one zero, their energies agreed within 0.13 meV per atom in nine of ten, but about one magnetic run in fifty ended in another state."}, "notes": ["A learned potential took the relaxation's first steps, and DFT finished it. No distortion of lower symmetry was looked for, except any that an order of spins or orbitals brings, so the crystal may be unstable against one.", "The values with spin–orbit coupling rest on a further run, with no atom moved. All the others leave it out.", "The hull is built from a list of measured and predicted phases of these elements, in the same method. Most of those were relaxed by a learned potential and then loosely by DFT, which in a few left the potential's cell as it was.", "In our tests the cohesive energies of 22 transition metals missed by 0.4 eV per atom on average, and a compound carries its elements' errors in proportion.", "The states at the Fermi level are averaged over about 0.1 eV.", "A label such as Ir1 counts that element's sites, in the structure's order.", "The formation energy is relative to double hcp La, fcc Ir, fcc Cu and black P (measured enthalpies usually start from red P or else from white P, which lies higher).", "Our list of phases has no other structure of this formula, so none was compared."], "values": {"formation_energy_eV_per_atom": -1.059, "energy_above_hull_meV_per_atom": 35, "cohesive_energy_eV_per_atom": 5.73, "band_gap_eV": 0.0, "states_at_fermi_level_per_eV_per_atom": 0.47, "unenhanced_sommerfeld_coefficient_mJ_per_K2_per_mol_of_atoms": 1.1, "density_g_per_cm3": 10.13, "volume_Å3_per_atom": 17.09, "magnetic_order": "none", "formation_energy_with_spin_orbit_eV_per_atom": -1.054, "band_gap_with_spin_orbit_eV": 0.0, "states_at_fermi_level_with_spin_orbit_per_eV_per_atom": 0.47, "dimensions_of_bonding": 3, "is_polar": false, "nearest_neighbours_Å": {"Ir–P": 2.36, "Cu–P": 2.47, "La–P": 3.15}, "neighbours": {"La": "8 P (4 at 3.15 and 4 at 3.21 Å), 7 Ir (2 at 3.21, 4 at 3.27 and 1 at 3.37 Å) and 2 Cu at 3.21 Å [1 more P at 3.67 Å]", "Ir1": "4 P at 2.47 Å, 4 Cu at 3.00 Å and 4 La at 3.21 Å [IrP₄ tetrahedron, angles 105 to 119°]", "Ir2": "5 P (4 at 2.36 and 1 at 2.44 Å) and 5 La (4 at 3.27 and 1 at 3.37 Å) [distorted IrP₅ square pyramid]", "Cu": "4 P at 2.47 Å, 4 Ir at 3.00 Å and 4 La at 3.21 Å [CuP₄ tetrahedron, angles 105 to 119°]", "P1 and P2": "4 Ir at 2.36 Å and 4 La at 3.15 Å", "P3": "3 Ir (1 at 2.44 and 2 at 2.47 Å), 2 Cu at 2.47 Å and 4 La at 3.21 Å"}, "shortest_distances_of_other_pairs_Å": {"Ir–Ir": 3.65}, "lowest_mixture_of_other_formulas": [{"formula": "LaIr2P2", "space_group": "C2", "share_of_atoms": 0.667, "formation_energy_eV_per_atom": -1.153, "structure_is_from": "our own calculations"}, {"formula": "LaP", "space_group": "Fm-3m", "share_of_atoms": 0.133, "formation_energy_eV_per_atom": -1.823, "structure_is_from": "the Materials Project"}, {"formula": "IrP2", "space_group": "P2_1/c", "share_of_atoms": 0.1, "formation_energy_eV_per_atom": -0.829, "structure_is_from": "the Materials Project"}, {"formula": "Cu", "share_of_atoms": 0.1}], "energy_above_that_mixture_meV_per_atom": 35}, "structure": {"cell": {"a": 4.245, "c": 9.483}, "sites": [["La", "2g", 0, 0.5, 0.254], ["Ir", "1a", 0, 0, 0], ["Ir", "2g", 0, 0.5, 0.6097], ["Cu", "1b", 0.5, 0.5, 0], ["P", "1c", 0.5, 0.5, 0.5], ["P", "1d", 0, 0, 0.5], ["P", "2g", 0, 0.5, 0.8669]], "relaxed_in": "r²SCAN", "before_relaxation": {"source": "a calculated one from the Alexandria database", "space_group": "P-4m2", "cell": {"a": 4.265, "c": 9.501}, "sites": [["La", "2g", 0, 0.5, 0.2549], ["Ir", "1a", 0, 0, 0], ["Ir", "2g", 0, 0.5, 0.6106], ["Cu", "1b", 0.5, 0.5, 0], ["P", "1c", 0.5, 0.5, 0.5], ["P", "1d", 0, 0, 0.5], ["P", "2g", 0, 0.5, 0.8661]]}}, "notes_on_the_results": {"notes": ["Through its 8 P, La shares faces with 4 La and 5 Ir, edges with 4 La, 2 Ir and 2 Cu, and corners with 4 La, 8 Ir and 4 Cu. Through its 4 P, Ir1 shares edges with 4 La and 4 Cu, and corners with 8 La and 8 Ir (Ir–P–Ir 119 to 121°). Through its 5 P, Ir2 shares faces with 5 La, edges with 4 Ir, and corners with 4 La, 6 Ir (Ir–P–Ir 121 to 128°) and 2 Cu. Through its 4 P, Cu shares edges with 4 La and 4 Ir, and corners with 8 La, 4 Ir and 4 Cu (Cu–P–Cu 119°).", "No lower state came from starting with parallel or opposed spins."]}, "run_times": {"relaxation_and_ground_state": ["The learned potential PET-MAD, first guess at the structure, which DFT may not use (10 atoms): 11 s on 4 vCPUs (AMD EPYC).", "r²SCAN single point, 10 runs: from 13 s (10 atoms, 196 k-points, light settings) to 1.8 min (20 atoms, 98 k-points, spin-polarised, light settings) on 4 vCPUs (AMD EPYC), summing to 5.4 min.", "r²SCAN single point (20 atoms, 128 k-points, spin-polarised, light settings): 26 s on 16 vCPUs (AMD EPYC).", "r²SCAN relaxation (10 atoms, 216 k-points, 5 steps): 29 s on 4 vCPUs (AMD EPYC).", "r²SCAN relaxation (10 atoms, 576 k-points, 3 steps): 14 s on 16 vCPUs (AMD EPYC).", "r²SCAN single point with band energies (10 atoms, 294 k-points, bands at 144 k-points): 13 s on 16 vCPUs (AMD EPYC).", "r²SCAN single point with density of states (10 atoms, 147 k-points, 1,176-point k-mesh for the density of states): 23 s on 4 vCPUs (AMD EPYC).", "r²SCAN+SOC single point with density of states (10 atoms, 147 k-points, 1,176-point k-mesh for the density of states): 35 s on 16 vCPUs (AMD EPYC).", "Together these used 49 vCPU-minutes."]}}